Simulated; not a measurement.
{"formula": "SrSi(AsO4)2", "space_group": "C2/m", "property": "refractive index and optical absorption", "method": {"name": "r²SCAN by independent particles, moved to HSE06's gap, without excitons, local fields, phonons or spin–orbit coupling", "program": "dft", "known_error": "In our tests on 54 crystals with direct gaps over 1.2 eV, it missed the refractive index measured below the gap by 3% on average, while Abbe numbers were about a quarter too high, and absorption near the edge was often only half the measured."}, "notes": ["The remaining notes are on the crystal's structure and ground state.", "The gap in r²SCAN is typically 20 to 30% too narrow, by our tests."], "values": {"refractive_index_at_long_wavelengths": 1.72, "electronic_permittivity": 2.96, "refractive_index_at_589_nm": 1.74, "refractive_index_at_589_nm_by_polarisation": {"at 5° from a": 1.72, "along b": 1.73, "nearly perpendicular to the ab plane": 1.77}, "birefringence_at_long_wavelengths": 0.05, "birefringence_at_589_nm": 0.051, "abbe_number": 60, "onset_of_direct_absorption_at_1_per_μm_eV": 5.88, "onset_above_band_gap_eV": 0.32, "onset_of_direct_absorption_at_10_per_μm_eV": 6.99, "direct_absorption_at_589_nm_per_μm": 0, "efficiency_of_an_ideal_solar_cell_0.5_μm_thick_by_direct_absorption_percent": 0.0}, "structure": {"cell": {"a": 7.902, "b": 5.207, "c": 7.33, "beta": 93.94}, "sites": [["Sr", "2a", 0, 0, 0], ["Si", "2c", 0, 0, 0.5], ["As", "4i", 0.3672, 0, 0.6992], ["O", "4i", 0.2198, 0, 0.5239], ["O", "4i", 0.3104, 0, 0.9123], ["O", "8j", 0.0066, 0.2365, 0.3214]], "relaxed_in": "r²SCAN", "starting_structure": "a guess, made by putting other elements into a structure that a learned potential had relaxed, and scaling its cell"}, "ground_state": {"method": "r²SCAN", "program": "dft", "energy_above_hull_meV_per_atom": 71, "magnetic_order": "none"}, "notes_on_the_results": {"notes": ["Every transition is moved up by 1.25 eV, which makes the least direct gap 5.70 eV, as in HSE06. The band gap in HSE06 is 5.56 eV, and without phonons nothing is absorbed between the two.", "The transition across r²SCAN's least direct gap, at Γ, is allowed: its Kane energy 2|p|²/m is 1.05 eV, as a mean over polarisations.", "Some polarisation reaches 1 per μm at 5.72 eV, and at 6.75 eV all of them do, a spread of 1.03 eV. The first polarisation lies along b and the last at 17° from c, 90° apart.", "Up to 13 eV, the mean ε₂, smoothed, has peaks of 2.6 at 8.3 eV, 3.5 at 10.9 eV and 3.4 at 11.8 eV.", "The onsets share the error of HSE06's gap. In our tests on crystals other than halides to which it gave 4 to 6 eV, HSE06 missed 14 measured band gaps by 0.4 eV on average, nearly always too narrow, and 28 edges of absorption by as much, either way."]}, "run_times": {"this_property": ["HSE06 single point with band energies (12 atoms, 48 k-points, bands at 3 k-points): 14 s on 16 vCPUs (AMD EPYC).", "r²SCAN single point with independent-particle optics, 2 runs (12 atoms, 120 k-points): 15 s (1 k-point for the optics, 26 empty bands) and 3.6 min (40 empty bands) on 4 vCPUs (AMD EPYC).", "Together these used 19 vCPU-minutes."]}}